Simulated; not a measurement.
{"formula": "YNb6Sn6", "space_group": "P6/mmm", "property": "surface energy and work function", "of": {"face": "(0 0 0 1)", "terminations": ["2 Sn, with Sn at 1.68 Å beneath it as cut", "Sn, with 3 Nb at 0.73 Å beneath it as cut"]}, "method": {"name": "r²SCAN on a slab", "program": "dft", "known_error": "In our r²SCAN tests, work functions were 0.2 eV too low on average and up to 0.7 (37 faces of 16 crystals), and five elements' mean surface energies within 21% of measurement; compounds' are untested."}, "notes": ["The surface stress is rough: in our test on one face of a metal, it went from 0.8 to 1.9 N/m with the mesh and the thickness.", "The cut breaks 20.7 Nb–Sn (2.93 Å) and 3.5 Sn–Sn (3.36 Å) bonds per nm², for the two new faces together.", "The slab's two sides differ, so its energy and stress are their means, and any pair of numbers is in the order of the terminations.", "The slab is bare and stoichiometric. A learned potential (PET-OMat) chose its cut and starting positions, from which r²SCAN relaxed it, with its middle held. A reconstruction may have been missed, and no other thickness was tried.", "The values leave out spin–orbit coupling."], "structure": {"cell": {"a": 5.779, "c": 9.613}, "sites": [["Y", "1a", 0, 0, 0], ["Nb", "6i", 0.5, 0, 0.2496], ["Sn", "2c", "1/3", "2/3", 0], ["Sn", "2d", "1/3", "2/3", 0.5], ["Sn", "2e", 0, 0, 0.3252]], "relaxed_in": "r²SCAN", "starting_structure": "a measured one from the Crystallography Open Database", "slab": {"atoms": 26, "thickness_A": 19.2, "surface_cell": {"a": 5.78, "b": 5.78, "gamma": 120.0}}}, "values": {"mean_surface_energy_J_per_m2": 1.35, "work_function_eV": [4.8, 4.85], "mean_tensile_surface_stress_averaged_over_directions_N_per_m": 3.1, "outer_atoms_move_out_from_slab_middle_A": [{"Sn": 0.14}, {"Sn": 0.03}]}, "ground_state": {"method": "r²SCAN", "program": "dft", "energy_above_hull_meV_per_atom": 0, "magnetic_order": "none"}, "notes_on_the_results": {"notes": ["Another cut of this face gives 1.46 J/m²."]}, "run_times": {"this_property": ["The learned potential PET-OMat, first guess at the structure, which DFT may not use (13 atoms): 9 s on 4 vCPUs (AMD EPYC).", "The learned potential PET-OMat, screening and relaxations of candidate slabs, 3 runs (at most 112 atoms): from 59 s (1 face) to 4.1 min (12 faces) on 16 vCPUs, summing to 6.3 min.", "r²SCAN relaxation in a fixed cell, 4 runs (cell with vacuum): from 20 s (26 atoms, 49 k-points, 4 steps) to 75 s (52 atoms, 28 k-points, 5 steps) on 16 vCPUs (AMD EPYC), summing to 3.6 min.", "r²SCAN single point, 8 runs: from 10 s (13 atoms, 700 k-points) to 99 s (52 atoms, 60 k-points, cell with vacuum) on 16 vCPUs, summing to 6.7 min.", "Together these used 4.4 vCPU-hours.", "These runs were for 4 cuts of its faces together."]}}